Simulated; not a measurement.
{"formula": "MgCu2As2", "space_group": "I4/mmm", "property": "relaxed structure and formation energy", "method": {"name": "r²SCAN", "program": "dft", "known_error": "On compounds other than oxides and halides in our tests, it missed measured formation enthalpies by 0.06 eV per atom and volumes by 1.6% on average. Its competing phases and elements may have used any of our builds. Put on one zero, their energies agreed within 0.13 meV per atom in nine of ten, but about one magnetic run in fifty ended in another state."}, "notes": ["The hull is built from a list of measured and predicted phases of these elements, in the same method. Most of those were relaxed by a learned potential and then loosely by DFT, which in a few left the potential's cell as it was.", "In our tests the cohesive energies of 22 transition metals missed by 0.4 eV per atom on average, and a compound carries its elements' errors in proportion.", "The states at the Fermi level are averaged over about 0.1 eV.", "The formation energy is relative to hcp Mg, fcc Cu and black As (not its usual form).", "Our list of phases has no other structure of this formula, so none was compared."], "structure": {"cell": {"a": 3.791, "c": 11.723}, "sites": [["Mg", "2a", 0, 0, 0], ["Cu", "4d", 0, 0.5, 0.25], ["As", "4e", 0, 0, 0.3833]], "relaxed_in": "r²SCAN", "before_relaxation": {"source": "a guess, made by putting other elements into another crystal's structure, and relaxing or resizing it with learned potentials", "space_group": "I4/mmm", "cell": {"a": 3.883, "c": 11.154}, "sites": [["Mg", "2a", 0, 0, 0], ["Cu", "4d", 0, 0.5, 0.25], ["As", "4e", 0, 0, 0.3821]]}}, "values": {"formation_energy_eV_per_atom": -0.083, "energy_above_hull_meV_per_atom": 198, "cohesive_energy_eV_per_atom": 3.13, "band_gap_eV": 0.0, "states_at_fermi_level_per_eV_per_atom": 0.35, "unenhanced_sommerfeld_coefficient_mJ_per_K2_per_mol_of_atoms": 0.83, "density_g_per_cm3": 5.94, "volume_Å3_per_atom": 16.85, "magnetic_order": "none", "dimensions_of_bonding": 3, "is_polar": false, "nearest_neighbours_Å": {"Cu–As": 2.46, "Mg–As": 3.01}, "neighbours": {"Mg": "8 As at 3.01 Å [distorted MgAs₈ cube]", "Cu": "4 As at 2.46 Å and 4 Cu at 2.68 Å [CuAs₄ tetrahedron, angles 101 to 114°]", "As": "4 Cu at 2.46 Å, 1 As at 2.74 Å and 4 Mg at 3.01 Å"}, "shortest_distances_of_other_pairs_Å": {"Mg–Cu": 3.49, "Mg–Mg": 3.79}, "lowest_mixture_of_other_formulas": [{"formula": "MgAs4", "space_group": "P4_12_12", "share_of_atoms": 0.4, "formation_energy_eV_per_atom": -0.305, "structure_is_from": "the Materials Project"}, {"formula": "Cu", "share_of_atoms": 0.4}, {"formula": "Mg3As2", "space_group": "Ia-3", "share_of_atoms": 0.2, "formation_energy_eV_per_atom": -0.794, "structure_is_from": "the Materials Project"}], "energy_above_that_mixture_meV_per_atom": 198}, "notes_on_the_results": {"notes": ["DFT reaches this structure both by itself and after a learned potential has taken the relaxation's first steps. No distortion of lower symmetry was looked for, except any that an order of spins or orbitals brings, so the crystal may be unstable against one.", "Through its 8 As, Mg shares faces with 4 Mg, edges with 4 Mg and 8 Cu, and corners with 16 Cu. Through its 4 As, Cu shares edges with 4 Mg and 4 Cu, and corners with 8 Mg and 4 Cu (Cu–As–Cu 101°).", "No lower state came from starting with parallel spins."]}, "run_times": {"relaxation_and_ground_state": ["The learned potential PET-MAD, first guess at the structure, which DFT may not use (5 atoms): 14 s on 4 vCPUs (AMD EPYC).", "r²SCAN single point, 6 runs (5 atoms): from 7 s (100 k-points, spin-polarised) to 16 s (972 k-points) on 4 vCPUs (Intel Xeon), summing to 67 s.", "r²SCAN relaxation, 4 runs (5 atoms): from 10 s (200 k-points, 2 steps) to 15 s (400 k-points, 8 steps) on 4 vCPUs (Intel Xeon), summing to 54 s.", "r²SCAN single point with band energies (5 atoms, 512 k-points, bands at 210 k-points): 29 s on 4 vCPUs (Intel Xeon).", "Together these used 11 vCPU-minutes."]}}